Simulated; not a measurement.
{"formula": "Rb5Au2Te", "space_group": "I4/mcm", "property": "optical response and colour of a metal", "method": {"name": "r²SCAN", "program": "dft", "known_error": "In our tests on 21 metals, its reflectance near 633 nm missed the measured one by 4 percentage points in the median, but by 19 to 28 in copper, TiN and AuAl₂, and in an earlier test by 38 in VN."}, "notes": ["The spectrum is that of independent particles, without local fields or spin–orbit coupling. The free electrons' damping isn't calculated, but taken as 0.1 eV. The transitions between bands are smeared by 0.1 eV, and their lifetimes, which would smooth peaks and dips, are left out.", "A reflectance is a flat surface's at normal incidence, and the colour is that of its mirror reflection in daylight. They and ε are means over polarisations. The film is free-standing and has that mean ε, and the sunlight is AM1.5G. The sphere is far smaller than the wavelength, and a value for a range is a mean over photon energy. The dip is the lowest clear local minimum from 390 to 750 nm, and its place is only rough.", "r²SCAN puts the filled d bands of Au too high, so any transitions from them begin too low, in a true metal by some tenths of an eV.", "The lowest plasmon is taken as the first energy at which ε₁ rises through zero with an ε₂ under 2, or under 5 if that zero is sharp. The strongest peak of energy loss can lie far higher."], "structure": {"cell": {"a": 9.063, "c": 16.615}, "sites": [["Rb", "4c", 0, 0, 0], ["Rb", "16l", 0.1793, 0.6793, 0.141], ["Au", "8h", 0.3895, 0.8895, 0], ["Te", "4a", 0, 0, 0.25]], "relaxed_in": "r²SCAN", "starting_structure": "a guess, made by putting other elements into another crystal's structure, and relaxing or resizing it with learned potentials"}, "values": {"unscreened_plasma_energy_of_free_electrons_eV": 1.45, "least_unscreened_plasma_energy_over_polarisations_eV": 1.19, "polarisation_of_plasmon_and_onset": "across c", "lowest_plasmon_eV": 0.83, "interband_onset_eV": null, "width_of_clear_window_above_plasmon_eV": 0.0, "reflectance_percent": {"450 nm": 27, "550 nm": 18, "633 nm": 10, "650 nm": 8}, "permittivity_at_633_nm": {"ε1": 3.5, "ε2": 0.49}, "dip_in_reflectance": {"wavelength_nm": 660, "reflectance_percent": 8}, "interband_ε2": {"0.5 eV": 2.4, "0.75 eV": 1.1, "1 eV": 0.93, "1.25 eV": 1.4, "1.5 eV": 2.7, "2 eV": 0.34, "3 eV": 5.5, "5 eV": 2.7}, "colour_CIELAB": {"L*": 50, "a*": -11, "b*": -16, "C*": 20}, "sunlight_absorbed_by_an_opaque_piece_percent": 79, "daylight_through_a_10_nm_film_percent": 83, "width_of_hyperbolic_range_eV": 0.0, "absorption_of_a_small_sphere_in_water_um2_per_um3": {"400 to 700 nm": 11, "700 to 1350 nm": 6.5}, "mean_interband_ε2_from_800_to_2500_nm": 1.5}, "ground_state": {"method": "r²SCAN", "program": "dft", "energy_above_hull_meV_per_atom": 16, "magnetic_order": "none"}, "notes_on_the_results": {"notes": ["The free electrons' plasma energy is 1.45 eV (1.6 across c and 1.2 along c). The plasmon is given for light polarised across c, where the crystal conducts best. With the transitions between bands, the lowest plasmon lies at 0.83 eV, where that polarisation's ε₁ rises through zero and ε₂, with the free electrons' part, is 1.5. By axis, the lowest plasmons are: 0.83 eV across c and 1.04 eV along c.", "Up to 8 eV, the mean ε₂ of the transitions between bands has local peaks of 2.7 at 1.5 eV, 6.4 at 2.8 eV, 4.8 at 4.1 eV and 4.7 at 5.4 eV. For light polarised across c, the ε₂ of the transitions between bands is already over 1 at 0.3 eV, the lowest energy that is looked at, so no onset is given. But it falls under 1 higher up. Counting only energies below 5 eV, it stays there longest from 1.88 eV, and that stretch ends at 2.32 eV. It is over 1 at the plasmon, so no clear window, in which it would stay under 1, opens there.", "At 633 nm, depending on the polarisation, it reflects 11% across c and 7% along c, a contrast of 3 points by the unrounded values.", "Between 0.5 and 5 eV, a small sphere of it in water absorbs with its most prominent peak at 0.67 eV, where its cross-section for each volume is 33 μm² per μm³ and ε is −3.5 + 1.6i for the polarisation that absorbs most. The sphere's plasmon needs ε₁ near −3.5 and a small ε₂.", "From 5.49 eV to 6.02 eV, ε₁ is negative for one polarisation and positive for another, and that is the widest of several such stretches. But to count as hyperbolic it has to be larger in size than ε₂ in both, and no such range is 0.05 eV wide. Within that stretch it comes nearest at 5.66 eV, where ε is 0.91 + 3.5i across c and −1.4 + 5.1i along c."]}, "run_times": {"this_property": ["r²SCAN single point with independent-particle optics (16 atoms, 5×5×5 k-mesh, 277 bands, k·p interpolation between the k-points): 3.5 min on 4 vCPUs (Intel Xeon)."]}}